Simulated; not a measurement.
{"formula": "RbNpVCl6", "space_group": "P-31c", "property": "refractive index and optical absorption", "method": {"name": "r²SCAN+U+rVV10 by independent particles, moved to HSE06's gap, without excitons, local fields, phonons or spin–orbit coupling", "program": "dft", "known_error": "We have no test on magnets, and in our tests on 54 other crystals with direct gaps over 1.2 eV, it missed the refractive index measured below the gap by 3% on average."}, "notes": ["Spin–orbit coupling, which is left out, splits a partly filled f shell, and may change the gap and this spectrum markedly.", "The onsets share the error of HSE06's gap. We have no test on such magnets, and in our tests on four magnetic dioxides of actinides HSE06 missed the measured gap by 0.3 eV on average.", "The remaining notes are on the crystal's structure and ground state.", "A partly filled 5f shell has several states in r²SCAN, and a calculation can end in one that is up to 0.1 eV per atom above the lowest, with another gap and another ranking of the magnetic orders.", "The ground state's moments on neptunium are the spins alone, without the orbital moments that spin–orbit coupling brings. The real moments on neptunium, and their order, may be quite different, or they may vanish.", "r²SCAN puts the filled 5f levels of neptunium too high and the empty ones too low, so the real gap may be much wider than r²SCAN's, as it was by 1.5 to 2 eV in our tests of three dioxides.", "With spin–orbit coupling a gap in r²SCAN+U+rVV10 is usually too narrow, so it needn't be nearer the real one than the gap without.", "r²SCAN+U+rVV10 can choose the wrong magnetic order, or give one to a crystal that really has none."], "caution": "Some of these results are doubtful; see the notes after them.", "structure": {"cell": {"a": 6.785, "c": 14.19}, "sites": [["Rb", "2b", 0, 0, 0], ["Np", "2c", "1/3", "2/3", 0.25], ["V", "2d", "2/3", "1/3", 0.25], ["Cl", "12i", 0.0271, 0.3782, 0.6455]], "relaxed_in": "r²SCAN+U+rVV10 (U = 1 eV on V)", "starting_structure": "a calculated one from the Alexandria database"}, "values": {"refractive_index_at_long_wavelengths": 1.66, "electronic_permittivity": 2.76, "refractive_index_at_589_nm": 1.68, "refractive_index_at_589_nm_by_polarisation": {"across c": 1.7, "along c": 1.65}, "birefringence_at_long_wavelengths": 0.047, "birefringence_at_589_nm": 0.055, "abbe_number": 40, "onset_of_direct_absorption_at_1_per_μm_eV": 4.42, "onset_above_band_gap_eV": 0.65, "onset_of_direct_absorption_at_10_per_μm_eV": 5.06, "direct_absorption_at_589_nm_per_μm": 0, "efficiency_of_an_ideal_solar_cell_0.5_μm_thick_by_direct_absorption_percent": 0.0}, "ground_state": {"method": "r²SCAN+U+rVV10", "program": "dft", "energy_above_hull_meV_per_atom": 82, "magnetic_order": "antiferromagnetic", "kind_of_order_is_decided_in_this_method": false}, "notes_on_the_results": {"notes": ["Every transition is moved up by 1.88 eV, which makes the least direct gap 3.80 eV, as in HSE06. The band gap in HSE06 is 3.78 eV, and without phonons nothing is absorbed between the two.", "The transition across r²SCAN+U+rVV10's least direct gap is forbidden or nearly so: its Kane energy 2|p|²/m is under 0.01 eV. No transition at that point up to 3.0 eV higher has a mean Kane energy of 1 eV.", "Direct absorption that is under 1 per μm, but can still matter in a thick piece, begins at the least direct gap of 3.80 eV.", "Some polarisation reaches 1 per μm at 3.93 eV, but from 4.00 to 4.41 eV none does, and only at 5.05 eV do they all. By axis, it is first reached at 4.42 eV across c and 5.02 eV along c. In between, the strongest absorption falls back to 0.05 per μm, at 4.26 eV.", "Up to 11 eV, the mean ε₂, smoothed by 0.1 eV, has peaks of 0.20 at 4.5 eV, 1.4 at 5.2 eV, 0.33 at 6.2 eV and 3.7 at 9.4 eV.", "In a magnet one shift for all transitions is crude, and those within an ion's own shell, which colour many such crystals, are missing. Its magnetic order, with its orbitals, has less symmetry than the given structure, and so adds to any difference between polarisations. Domains, or warmth, would average that part out. With Np, spin–orbit coupling could lower the edge by anything from almost nothing to about 1.2 eV, and no value from this spectrum is corrected for that. If p, d or f levels of Np form a band edge, spin–orbit coupling mixes them, which can brighten a weak or forbidden transition, though not one that parity forbids, and can shrink the spread between polarisations. r²SCAN+U+rVV10 misplaces the f levels of Np, so the transitions from or to them are unreliable.", "The order of its spins splits polarisations that the given structure makes alike, so the spread of the onsets is unsure, and the birefringence may owe something to that order.", "A weaker band lies below the main absorption, and the onset at 1 per μm may be either's.", "The remaining notes are on the crystal's structure and ground state.", "The magnetic order is undecided, since the states that were compared may fill their orbitals differently.", "In its magnetic order, a distortion strains the crystal by up to 1.4% and shifts atoms by up to 0.07 Å, which is averaged out in the structure that is given.", "The ground state's band edges weren't searched for again with spin–orbit coupling, so its gap with that may be too wide."]}, "run_times": {"this_property": ["HSE06 single point with band energies, 2 runs (36 atoms, 6 k-points, bands at 6 k-points, spin-polarised): 39 to 40 min each on 32 vCPUs (Intel Xeon).", "PBEsol+U single point, 2 runs (36 atoms, 4 k-points, spin-polarised): 63 s to 12 min each on 4 vCPUs (Intel Xeon).", "PBEsol+U search for the lowest filling of the orbitals (36 atoms, 4 k-points, spin-polarised, light settings): 2.5 min on 4 vCPUs (Intel Xeon).", "r²SCAN+U+rVV10 single point with independent-particle optics (36 atoms, 48 k-points, 263 empty bands, k·p interpolation between the k-points, spin-polarised): 2.1 h on 32 vCPUs (Intel Xeon).", "r²SCAN+U+rVV10 single point with independent-particle optics (36 atoms, 48 k-points, 1 k-point for the optics, 137 empty bands, spin-polarised): 6.5 min on 16 vCPUs (Intel Xeon).", "Together these used 112 vCPU-hours."]}}